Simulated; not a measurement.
{"subject": "Diffusion of S along the Σ5 (310)[001] symmetric tilt boundary of Au (fcc)", "series": ["Solutes and the host's own atoms diffusing along the Σ5 (310)[001] symmetric tilt boundary of Au (fcc), in which the moving element changes", "Diffusion of S along grain boundaries of Au (fcc), in which the boundary changes", "Diffusion of S along the Σ5 (310)[001] symmetric tilt boundary of metals, in which the host changes"], "method": "Plane-wave PAW r²SCAN, at a cutoff of 420 eV, with no spin–orbit coupling, zero-point energy, tunnelling or entropy. The periodic cell has 74 sites and one defect, 7.7 Å from its images. Its size is fixed, as are the atoms at its second boundary, 12.4 Å away. The perfect crystal's cell has 108 sites, and meshes that are about as dense. A learned potential proposed the defect's forms and the hops between them, some of several atoms at once, within about 4.5 Å of the boundary. An optimiser of ours then relaxed on r²SCAN's forces the forms that might be lowest, and the forms and saddles of the lowest routes, aiming at 0.03 eV/Å, on 6 k-points and with a Gaussian smearing of 0.25 eV. Those runs had no spin. It passed by those of the host's hops that the potential, corrected by the case's DFT results, put about 0.3 eV or more under their route's top. Hops in which atoms pass from site to site in a ring round the cell were left out. Each relaxed hop was traced from end to end, in steps that move no atom by more than about 1 Å, so a short one may have no points but its ends and its top. No frequencies were calculated. Each energy is a single point on 43 k-points, with a search for lower electronic states, extrapolated from a smearing of 0.15 eV. There the program solves a few k-points and interpolates to the rest, and the search's trials take a coarser mesh. The other methods are such single points on r²SCAN's deciding structures, on 43 k-points, scaled to their own volume of Au: PBEsol (330 eV, lengths × 0.9893) and RPBE (330 eV, lengths × 1.0183). Lengths, charges and moments are r²SCAN's. A route is a chain of hops that carries S on without end, at least partly along the named direction, and its migration barrier is its highest point over that defect's lowest form. A guest and its vacancy or extra atom travel together, within about half the cell's width, so routes on which they part are left out. Each activation energy counts from the lowest state in its own cell, so where the boundary binds the mover it can have a higher one than the crystal and still carry more. An activation energy adds the cost of forming that defect from the lowest state of S in the same cell, with the host's atoms taken from or given to the perfect crystal.", "known_errors": "In random cases without a gap, a second search, twice as hard and on another potential, changed the easiest direction's value by 0.03 eV on average (2% of the mean value), and by over 0.1 eV in 4 of 32, and the other direction's by 0.02 eV on average (1% of the mean value), and by over 0.1 eV in 3 of 32. In tests, mostly of metals' grain boundaries, a new search in a cell of about twice the area changed the easiest direction's value by 0.15 eV on average (8% of the mean value), and by over 0.1 eV in 7 of 12, and the other direction's by 0.13 eV on average (6% of the mean value), and by over 0.1 eV in 3 of 11. One ordered boundary or interface at 0 K isn't a real one, which is more disordered and has many routes.", "lab_check": "This sort missed its lab check, of activation energies in metals. Differences between guests in one metal were off by 0.41 eV, or 148% of their measured size. Differences between metals' self-diffusion were off by 0.50 eV, or 54% of their measured size. Most guests' measurements are of the triple product, which includes segregation, and were compared with the route's top over the guest in the perfect crystal. The median of three of our higher-energy boundaries stood for a polycrystal. Each was taken in its easiest direction, though a real polycrystal needs the harder ones too.", "clean_boundary": {"method": "r²SCAN", "crystal": "fcc", "sigma": 5, "disorientation_deg": 36.87, "energy_J_m2": 0.393, "excess_volume_A": 0.33, "work_of_separation_J_m2": 1.78, "roomiest_hole_radius_A": 2.22, "roomiest_hole_radius_in_the_bulk_A": 2.06, "repeat_in_coincidence_cells": 2, "found_by": "A search of 6,749 trials on interatomic potentials, ranked by the learned PET-MAD, varied the grains' slide, the boundary's number of atoms and its repeat, at the crystal's composition. r²SCAN relaxed the lowest candidates, and this is the lowest of those that ended soundly, or the simplest that ties with it. Another form lies within 3% of its energy."}, "doubts": ["Some of these results are doubtful; see the notes after them."], "in_the_perfect_crystal": [{"defect": "S on a site", "searched": {"PET-MAD": {"starts": 5, "forms": 1}, "r²SCAN": {"forms": 1}}, "forms": [{"form": "A", "S": {"neighbours_A": {"Au": [2.5, 2.51, 2.51]}, "next_atom_beyond_those_A": 3.02, "Voronoi_volume_A3": 17.9, "from_the_nearest_Au_site_A": 0.7, "Bader_charge_e": -0.34}, "over_the_lowest_form_eV": {"r²SCAN": 0.0}}], "lowest_form_over_the_lowest_state_of_S_here_eV": {"r²SCAN": 0.0, "PBEsol": 0.0, "RPBE": 0.0}}, {"defect": "S in place of Au, with one Au vacancy", "searched": {"PET-MAD": {"starts": 22, "forms": 6, "paths": 87}, "r²SCAN": {"forms": 1, "paths": 2, "further_tops_looked_at": 2}}, "forms": [{"form": "A", "S": {"neighbours_A": {"Au": [2.56, 2.56, 2.56, 2.56]}, "next_atom_beyond_those_A": 3.08, "Voronoi_volume_A3": 20.5, "from_the_nearest_Au_site_A": 0.91, "Bader_charge_e": -0.37}, "emptiest_Au_site_before_it_was_emptied": {"neighbours_A": {"Au": [2.92, 2.92, 2.92, 2.92, 2.92, 2.92, 2.92, 2.92, 2.92, 2.92, 2.92, 2.92]}, "next_atom_beyond_those_A": 4.12, "Voronoi_volume_A3": 17.5}, "nearest_atom_to_that_site_now_A": 2.0, "S_to_that_A": 2.0, "over_the_lowest_form_eV": {"r²SCAN": 0.0}}], "lowest_form_over_the_lowest_state_of_S_here_eV": {"r²SCAN": 0.08, "PBEsol": 0.22, "RPBE": 0.04}, "main_hops": [{"hop": 1, "between_forms": ["A", "A"], "atoms_that_move_A": [["S", 1.09]], "S_at_the_top": {"neighbours_A": {"Au": [2.54, 2.54, 2.54, 2.54]}, "next_atom_beyond_those_A": 3.28, "Voronoi_volume_A3": 21.2, "Bader_charge_e": -0.39}, "top_over_its_two_ends_eV": {"r²SCAN": [0.03, 0.03]}, "top_over_the_lowest_form_eV": {"r²SCAN": 0.03}}, {"hop": 2, "between_forms": ["A", "A"], "atoms_that_move_A": [["Au", 2.84], ["S", 0.92]], "S_at_the_top": {"neighbours_A": {"Au": [2.34, 2.48, 2.59, 2.75, 2.99]}, "next_atom_beyond_those_A": 3.17, "Voronoi_volume_A3": 18.1, "Bader_charge_e": -0.33}, "top_over_its_two_ends_eV": {"r²SCAN": [0.5, 0.5]}, "top_over_the_lowest_form_eV": {"r²SCAN": 0.5}}], "lowest_route_in_any_direction": {"hops_in_a_repeat": 4, "repeat_A": 2.91, "highest_hop": 2, "migration_barrier_eV": {"r²SCAN": 0.5, "PBEsol": 0.69, "RPBE": 0.4}}}, {"defect": "S as an interstitial, or on a site beside an interstitial Au atom", "searched": {"PET-MAD": {"starts": 49, "forms": 5, "paths": 117}, "r²SCAN": {"forms": 3, "paths": 3, "further_tops_looked_at": 3}}, "forms": [{"form": "A", "S": {"neighbours_A": {"Au": [2.3, 2.3, 2.3, 2.3]}, "next_atom_beyond_those_A": 3.44, "Voronoi_volume_A3": 16.0, "from_the_nearest_Au_site_A": 1.78, "Bader_charge_e": -0.25}, "over_the_lowest_form_eV": {"r²SCAN": 0.0}}, {"form": "B", "S": {"neighbours_A": {"Au": [2.43, 2.44, 2.44, 2.44, 2.44, 2.45]}, "next_atom_beyond_those_A": 3.54, "Voronoi_volume_A3": 14.3, "from_the_nearest_Au_site_A": 2.04, "Bader_charge_e": -0.34}, "over_the_lowest_form_eV": {"r²SCAN": 0.21}}], "lowest_form_over_the_lowest_state_of_S_here_eV": {"r²SCAN": 1.16, "PBEsol": 1.47, "RPBE": 0.95}, "main_hops": [{"hop": 1, "between_forms": ["B", "A"], "atoms_that_move_A": [["S", 1.79]], "S_at_the_top": {"neighbours_A": {"Au": [2.32, 2.32, 2.32, 2.77, 2.78, 2.79, 2.8]}, "next_atom_beyond_those_A": 3.4, "Voronoi_volume_A3": 15.1, "Bader_charge_e": -0.33}, "top_over_its_two_ends_eV": {"r²SCAN": [0.13, 0.35]}, "top_over_the_lowest_form_eV": {"r²SCAN": 0.35}}], "lowest_route_in_any_direction": {"hops_in_a_repeat": 2, "repeat_A": 2.91, "highest_hop": 1, "migration_barrier_eV": {"r²SCAN": 0.35, "PBEsol": 0.35, "RPBE": 0.32}}}], "at_the_boundary": [{"defect": "S on a site", "searched": {"PET-MAD": {"starts": 42, "forms": 27}, "r²SCAN": {"forms": 6}}, "forms": [{"form": "A", "S": {"height_A": 0.39, "neighbours_A": {"Au": [2.45, 2.45, 2.61, 2.64]}, "next_atom_beyond_those_A": 2.94, "Voronoi_volume_A3": 19.2, "from_the_nearest_Au_site_A": 1.53, "Bader_charge_e": -0.34}, "host_atoms_well_off_their_sites": 2, "over_the_lowest_form_eV": {"r²SCAN": 0.0}}, {"form": "B", "S": {"height_A": 0.38, "neighbours_A": {"Au": [2.45, 2.45, 2.62, 2.63]}, "next_atom_beyond_those_A": 2.99, "Voronoi_volume_A3": 19.2, "from_the_nearest_Au_site_A": 1.18, "Bader_charge_e": -0.34}, "over_the_lowest_form_eV": {"r²SCAN": 0.0}}], "lowest_form_over_the_lowest_state_of_S_here_eV": {"r²SCAN": 0.0, "PBEsol": 0.0, "RPBE": 0.0}}, {"defect": "S in place of Au, with one Au vacancy", "searched": {"PET-MAD": {"starts": 292, "forms": 377, "paths": 1159}, "r²SCAN": {"forms": 91, "paths": 62, "further_tops_looked_at": 147}}, "forms": [{"form": "A", "S": {"height_A": 0.37, "neighbours_A": {"Au": [2.41, 2.43, 2.49, 2.57]}, "next_atom_beyond_those_A": 3.22, "Voronoi_volume_A3": 20.3, "from_the_nearest_Au_site_A": 1.58, "Bader_charge_e": -0.34}, "emptiest_Au_site_before_it_was_emptied": {"height_A": 0.74, "neighbours_A": {"Au": [2.73, 2.79, 2.79, 2.8, 2.81, 2.86, 2.86, 2.87, 3.02, 3.25]}, "next_atom_beyond_those_A": 3.45, "Voronoi_volume_A3": 18.1}, "nearest_atom_to_that_site_now_A": 1.85, "S_to_that_A": 1.85, "over_the_lowest_form_eV": {"r²SCAN": 0.0}}, {"form": "B", "S": {"height_A": 0.33, "neighbours_A": {"Au": [2.41, 2.43, 2.47, 2.6]}, "next_atom_beyond_those_A": 3.21, "Voronoi_volume_A3": 20.0, "from_the_nearest_Au_site_A": 1.17, "Bader_charge_e": -0.33}, "emptiest_Au_site_before_it_was_emptied": {"height_A": 0.21, "neighbours_A": {"Au": [2.73, 2.76, 2.78, 2.79, 2.81, 2.82, 2.82, 2.82, 3.09, 3.1]}, "next_atom_beyond_those_A": 3.82, "Voronoi_volume_A3": 17.9}, "nearest_atom_to_that_site_now_A": 2.11, "S_to_that_A": 3.19, "host_atoms_well_off_their_sites": 1, "over_the_lowest_form_eV": {"r²SCAN": 0.02}}, {"form": "C", "S": {"height_A": 0.3, "neighbours_A": {"Au": [2.42, 2.45, 2.48, 2.62]}, "next_atom_beyond_those_A": 3.36, "Voronoi_volume_A3": 20.7, "from_the_nearest_Au_site_A": 1.13, "Bader_charge_e": -0.32}, "emptiest_Au_site_before_it_was_emptied": {"height_A": 1.93, "neighbours_A": {"Au": [2.79, 2.81, 2.82, 2.85, 2.86, 2.88, 2.92, 2.95, 2.96, 3.05, 3.23]}, "next_atom_beyond_those_A": 3.79, "Voronoi_volume_A3": 18.3}, "nearest_atom_to_that_site_now_A": 2.34, "S_to_that_A": 2.37, "over_the_lowest_form_eV": {"r²SCAN": 0.05}}, {"form": "D", "S": {"height_A": 0.58, "neighbours_A": {"Au": [2.39, 2.51, 2.55, 2.68, 2.83]}, "next_atom_beyond_those_A": 3.35, "Voronoi_volume_A3": 20.2, "from_the_nearest_Au_site_A": 0.87, "Bader_charge_e": -0.35}, "emptiest_Au_site_before_it_was_emptied": {"height_A": 0.21, "neighbours_A": {"Au": [2.73, 2.76, 2.78, 2.79, 2.81, 2.82, 2.82, 2.82, 3.09, 3.1]}, "next_atom_beyond_those_A": 3.82, "Voronoi_volume_A3": 17.9}, "nearest_atom_to_that_site_now_A": 2.13, "S_to_that_A": 3.48, "over_the_lowest_form_eV": {"r²SCAN": 0.25}}, {"form": "E", "S": {"height_A": 0.35, "neighbours_A": {"Au": [2.46, 2.47, 2.56, 2.59, 2.69]}, "next_atom_beyond_those_A": 3.3, "Voronoi_volume_A3": 18.9, "from_the_nearest_Au_site_A": 1.15, "Bader_charge_e": -0.34}, "emptiest_Au_site_before_it_was_emptied": {"height_A": 1.32, "neighbours_A": {"Au": [2.73, 2.82, 2.83, 2.83, 2.89, 2.9, 2.91, 2.91, 2.96, 2.96]}, "next_atom_beyond_those_A": 3.85, "Voronoi_volume_A3": 18.7}, "nearest_atom_to_that_site_now_A": 2.16, "S_to_that_A": 3.56, "over_the_lowest_form_eV": {"r²SCAN": 0.26}}, {"form": "F", "S": {"height_A": 0.9, "neighbours_A": {"Au": [2.46, 2.52, 2.52, 2.56, 2.62, 2.89]}, "next_atom_beyond_those_A": 3.57, "Voronoi_volume_A3": 19.9, "from_the_nearest_Au_site_A": 1.73, "Bader_charge_e": -0.37}, "emptiest_Au_site_before_it_was_emptied": {"height_A": 1.32, "neighbours_A": {"Au": [2.73, 2.82, 2.83, 2.83, 2.89, 2.9, 2.91, 2.91, 2.96, 2.96]}, "next_atom_beyond_those_A": 3.85, "Voronoi_volume_A3": 18.7}, "nearest_atom_to_that_site_now_A": 1.95, "S_to_that_A": 1.95, "host_atoms_well_off_their_sites": 1, "over_the_lowest_form_eV": {"r²SCAN": 0.28}}, {"form": "G", "S": {"height_A": 0.99, "neighbours_A": {"Au": [2.43, 2.44, 2.49, 2.57, 2.87]}, "next_atom_beyond_those_A": 3.24, "Voronoi_volume_A3": 22.1, "from_the_nearest_Au_site_A": 2.07, "Bader_charge_e": -0.35}, "emptiest_Au_site_before_it_was_emptied": {"height_A": 0.21, "neighbours_A": {"Au": [2.73, 2.76, 2.78, 2.79, 2.81, 2.82, 2.82, 2.82, 3.09, 3.1]}, "next_atom_beyond_those_A": 3.82, "Voronoi_volume_A3": 17.9}, "nearest_atom_to_that_site_now_A": 2.17, "S_to_that_A": 2.33, "host_atoms_well_off_their_sites": 2, "over_the_lowest_form_eV": {"r²SCAN": 0.5}}], "main_hops": [{"hop": 1, "between_forms": ["one that isn't listed", "one that isn't listed"], "atoms_that_move_A": [["Au", 1.28], ["S", 1.11], ["Au", 0.92]], "S_at_the_top": {"height_A": 0.38, "neighbours_A": {"Au": [2.42, 2.5, 2.55, 2.67, 2.85]}, "next_atom_beyond_those_A": 3.21, "Voronoi_volume_A3": 20.4, "Bader_charge_e": -0.37}, "top": "A saddle that converged only to 0.23 eV/Å.", "top_over_the_lowest_form_eV": {"r²SCAN": 0.44}}, {"hop": 2, "between_forms": ["F", "E"], "atoms_that_move_A": [["Au", 2.29], ["S", 1.81]], "S_at_the_top": {"height_A": 0.36, "neighbours_A": {"Au": [2.41, 2.42, 2.44, 2.59]}, "next_atom_beyond_those_A": 3.05, "Voronoi_volume_A3": 20.1, "Bader_charge_e": -0.33}, "top_over_its_two_ends_eV": {"r²SCAN": [0.22, 0.25]}, "top_over_the_lowest_form_eV": {"r²SCAN": 0.51}}, {"hop": 3, "between_forms": ["one that isn't listed", "one that isn't listed"], "atoms_that_move_A": [["Au", 1.82], ["S", 1.8], ["Au", 1.1], ["Au", 0.83]], "S_at_the_top": {"height_A": 0.57, "neighbours_A": {"Au": [2.42, 2.47, 2.49]}, "next_atom_beyond_those_A": 2.91, "Voronoi_volume_A3": 20.4, "Bader_charge_e": -0.35}, "top_over_the_lowest_form_eV": {"r²SCAN": 0.52}}, {"hop": 4, "between_forms": ["one that isn't listed", "one that isn't listed"], "atoms_that_move_A": [["Au", 2.1]], "Au_at_the_top": {"height_A": 0.46, "neighbours_A": {"S": [2.42], "Au": [2.64, 2.72, 2.77, 2.82, 3.08, 3.14, 3.19]}, "next_atom_beyond_those_A": 3.6, "Voronoi_volume_A3": 20.9, "Bader_charge_e": 0.07}, "top_over_the_lowest_form_eV": {"r²SCAN": 0.53}}, {"hop": 5, "between_forms": ["one that isn't listed", "one that isn't listed"], "atoms_that_move_A": [["Au", 2.14], ["S", 1.35], ["Au", 0.96]], "S_at_the_top": {"height_A": 0.97, "neighbours_A": {"Au": [2.37, 2.42, 2.47, 2.51, 2.69]}, "next_atom_beyond_those_A": 3.08, "Voronoi_volume_A3": 19.1, "Bader_charge_e": -0.35}, "top_over_the_lowest_form_eV": {"r²SCAN": 0.54}}, {"hop": 6, "between_forms": ["one that isn't listed", "one that isn't listed"], "atoms_that_move_A": [["Au", 2.57], ["Au", 1.83], ["S", 1.31]], "S_at_the_top": {"height_A": 0.28, "neighbours_A": {"Au": [2.36, 2.41, 2.44, 2.75]}, "next_atom_beyond_those_A": 3.15, "Voronoi_volume_A3": 19.2, "Bader_charge_e": -0.33}, "top_over_the_lowest_form_eV": {"r²SCAN": 0.54}}, {"hop": 7, "between_forms": ["one that isn't listed", "one that isn't listed"], "atoms_that_move_A": [["Au", 3.11], ["Au", 1.04]], "Au_at_the_top": {"height_A": 0.26, "neighbours_A": {"Au": [2.66, 2.7, 2.71, 2.75, 3.01, 3.01]}, "next_atom_beyond_those_A": 3.41, "Voronoi_volume_A3": 22.2, "Bader_charge_e": -0.03}, "top_over_the_lowest_form_eV": {"r²SCAN": 0.57}}, {"hop": 8, "between_forms": ["G", "D"], "atoms_that_move_A": [["Au", 2.77], ["Au", 1.9], ["S", 1.46], ["Au", 1.25]], "S_at_the_top": {"height_A": 0.94, "neighbours_A": {"Au": [2.41, 2.41, 2.46, 2.47, 2.74]}, "next_atom_beyond_those_A": 3.39, "Voronoi_volume_A3": 20.0, "Bader_charge_e": -0.32}, "top_over_its_two_ends_eV": {"r²SCAN": [0.16, 0.41]}, "top_over_the_lowest_form_eV": {"r²SCAN": 0.66}}], "lowest_route_along_[001]": {"hops_in_a_repeat": 28, "repeat_A": {"[001]": 8.25, "[1-30]": 0.0}, "highest_hop": 5, "migration_barrier_eV": {"r²SCAN": 0.54, "PBEsol": 0.68, "RPBE": 0.35}}, "lowest_route_along_[1-30]": {"hops_in_a_repeat": 24, "repeat_A": {"[001]": 4.12, "[1-30]": 6.52}, "highest_hop": 8, "migration_barrier_eV": {"r²SCAN": 0.66, "PBEsol": 0.85, "RPBE": 0.43}}}, {"defect": "S as an interstitial, or on a site beside an interstitial Au atom", "searched": {"PET-MAD": {"starts": 295, "forms": 150, "paths": 843}, "r²SCAN": {"forms": 27, "paths": 17, "further_tops_looked_at": 97}}, "forms": [{"form": "A", "S": {"height_A": 0.37, "neighbours_A": {"Au": [2.36, 2.36, 2.36, 2.37]}, "next_atom_beyond_those_A": 3.15, "Voronoi_volume_A3": 17.8, "from_the_nearest_Au_site_A": 1.59, "Bader_charge_e": -0.27}, "host_atoms_well_off_their_sites": 4, "over_the_lowest_form_eV": {"r²SCAN": 0.0}}, {"form": "B", "S": {"height_A": 0.37, "neighbours_A": {"Au": [2.36, 2.36, 2.36, 2.37]}, "next_atom_beyond_those_A": 3.15, "Voronoi_volume_A3": 17.8, "from_the_nearest_Au_site_A": 1.69, "Bader_charge_e": -0.27}, "host_atoms_well_off_their_sites": 1, "over_the_lowest_form_eV": {"r²SCAN": 0.01}}, {"form": "C", "S": {"height_A": 0.38, "neighbours_A": {"Au": [2.36, 2.36, 2.36, 2.37]}, "next_atom_beyond_those_A": 3.16, "Voronoi_volume_A3": 17.7, "from_the_nearest_Au_site_A": 1.55, "Bader_charge_e": -0.27}, "host_atoms_well_off_their_sites": 2, "over_the_lowest_form_eV": {"r²SCAN": 0.01}}, {"form": "D", "S": {"height_A": 1.02, "neighbours_A": {"Au": [2.38, 2.5, 2.52, 2.55, 2.62]}, "next_atom_beyond_those_A": 3.19, "Voronoi_volume_A3": 18.2, "from_the_nearest_Au_site_A": 1.48, "Bader_charge_e": -0.31}, "Au_atom_farthest_off_a_site": {"height_A": 0.36, "neighbours_A": {"S": [2.55], "Au": [2.69, 2.7, 2.75, 2.8, 2.85, 2.88, 2.9, 3.13, 3.27, 3.33]}, "next_atom_beyond_those_A": 3.83, "Voronoi_volume_A3": 17.5, "from_the_nearest_Au_site_A": 1.57}, "S_to_that_A": 2.55, "host_atoms_well_off_their_sites": 4, "over_the_lowest_form_eV": {"r²SCAN": 0.02}}, {"form": "E", "S": {"height_A": 0.0, "neighbours_A": {"Au": [2.38, 2.48, 2.57, 2.58, 2.7, 2.71, 2.89]}, "next_atom_beyond_those_A": 3.4, "Voronoi_volume_A3": 16.6, "from_the_nearest_Au_site_A": 1.94, "Bader_charge_e": -0.32}, "host_atoms_well_off_their_sites": 2, "over_the_lowest_form_eV": {"r²SCAN": 0.12}}, {"form": "F", "S": {"height_A": 0.54, "neighbours_A": {"Au": [2.37, 2.48, 2.49, 2.49, 2.6]}, "next_atom_beyond_those_A": 3.05, "Voronoi_volume_A3": 16.6, "from_the_nearest_Au_site_A": 1.42, "Bader_charge_e": -0.31}, "host_atoms_well_off_their_sites": 2, "over_the_lowest_form_eV": {"r²SCAN": 0.25}}], "main_hops": [{"hop": 1, "between_forms": ["one that isn't listed", "one that isn't listed"], "atoms_that_move_A": [["Au", 0.67]], "Au_at_the_top": {"height_A": 0.62, "neighbours_A": {"Au": [2.73, 2.78, 2.79, 2.79, 2.81, 2.83, 2.84, 3.14, 3.21, 3.26], "S": [3.33]}, "next_atom_beyond_those_A": 3.74, "Voronoi_volume_A3": 19.0, "Bader_charge_e": -0.01}, "top_over_the_lowest_form_eV": {"r²SCAN": 0.19}}, {"hop": 2, "between_forms": ["one that isn't listed", "one that isn't listed"], "atoms_that_move_A": [["Au", 1.7], ["Au", 1.12]], "Au_at_the_top": {"height_A": 0.18, "neighbours_A": {"S": [2.51], "Au": [2.67, 2.76, 2.77, 2.83, 2.85, 2.89, 3.07, 3.23, 3.25]}, "next_atom_beyond_those_A": 3.66, "Voronoi_volume_A3": 18.3, "Bader_charge_e": 0.04}, "top_over_the_lowest_form_eV": {"r²SCAN": 0.2}}, {"hop": 3, "between_forms": ["one that isn't listed", "one that isn't listed"], "atoms_that_move_A": [["Au", 1.7], ["Au", 1.13]], "Au_at_the_top": {"height_A": 0.17, "neighbours_A": {"S": [2.51], "Au": [2.67, 2.76, 2.77, 2.82, 2.85, 2.88, 3.07, 3.2, 3.29]}, "next_atom_beyond_those_A": 3.64, "Voronoi_volume_A3": 18.2, "Bader_charge_e": 0.05}, "top_over_the_lowest_form_eV": {"r²SCAN": 0.21}}, {"hop": 4, "between_forms": ["E", "B"], "atoms_that_move_A": [["Au", 1.51], ["S", 1.48], ["Au", 0.92]], "S_at_the_top": {"height_A": 0.07, "neighbours_A": {"Au": [2.39, 2.4, 2.42, 2.51]}, "next_atom_beyond_those_A": 2.84, "Voronoi_volume_A3": 16.4, "Bader_charge_e": -0.32}, "top_over_its_two_ends_eV": {"r²SCAN": [0.12, 0.23]}, "top_over_the_lowest_form_eV": {"r²SCAN": 0.24}}, {"hop": 5, "between_forms": ["F", "one that isn't listed"], "atoms_that_move_A": [["S", 2.28], ["Au", 1.15], ["Au", 1.05], ["Au", 0.98]], "S_at_the_top": {"height_A": 0.62, "neighbours_A": {"Au": [2.43, 2.44, 2.48, 2.53, 2.7, 2.82, 3.01]}, "next_atom_beyond_those_A": 3.1, "Voronoi_volume_A3": 15.9, "Bader_charge_e": -0.33}, "top_over_the_lowest_form_eV": {"r²SCAN": 0.52}}, {"hop": 6, "between_forms": ["C", "F"], "atoms_that_move_A": [["S", 2.14], ["Au", 1.46]], "S_at_the_top": {"height_A": 0.17, "neighbours_A": {"Au": [2.38, 2.39, 2.4]}, "next_atom_beyond_those_A": 2.73, "Voronoi_volume_A3": 17.8, "Bader_charge_e": -0.33}, "top_over_its_two_ends_eV": {"r²SCAN": [0.56, 0.32]}, "top_over_the_lowest_form_eV": {"r²SCAN": 0.56}}], "lowest_route_along_[001]": {"highest_hop": 4, "migration_barrier_eV": {"r²SCAN": 0.24, "PBEsol": 0.11, "RPBE": 0.24}}, "lowest_route_along_[1-30]": {"highest_hop": 6, "migration_barrier_eV": {"r²SCAN": 0.56, "PBEsol": 0.65, "RPBE": 0.54}}}], "result": {"in the perfect crystal": {"carried_in_r²SCAN_by": "S in place of Au, with one Au vacancy", "activation_energy_eV": {"r²SCAN": 0.58, "PBEsol": 0.9, "RPBE": 0.44}}, "along [001]": {"carried_in_r²SCAN_by": "S in place of Au, with one Au vacancy", "activation_energy_eV": {"r²SCAN": 0.62, "PBEsol": 0.77, "RPBE": 0.35}}, "along [1-30]": {"carried_in_r²SCAN_by": "S in place of Au, with one Au vacancy", "activation_energy_eV": {"r²SCAN": 0.74, "PBEsol": 1.04, "RPBE": 0.44}}, "segregation_energy_eV_negative_if_bound": {"r²SCAN": -0.8, "PBEsol": -0.96, "RPBE": -0.72}, "easiest_top_over_the_lowest_state_in_the_perfect_crystal_eV": {"r²SCAN": -0.18, "PBEsol": -0.18, "RPBE": -0.37}, "easiest_direction_less_the_perfect_crystal_eV": {"r²SCAN": 0.04, "PBEsol": -0.13, "RPBE": -0.08}, "agreement": "In PBEsol and RPBE the activation energy is lower along the boundary. In r²SCAN the difference is within 0.05 eV of zero. They span 0.17 eV, or 131% of the largest.", "with_the_segregation_energy_counted": {"about": "That difference plus the segregation energy is the change in the activation energy of the flux of S, while it's dilute and in equilibrium with the perfect crystal. A strongly bound one soon fills its sites, and then gains less.", "easiest_direction_less_the_perfect_crystal_eV": {"r²SCAN": -0.76, "PBEsol": -1.09, "RPBE": -0.8}, "agreement": "The methods agree on the sign. In r²SCAN, PBEsol and RPBE that flux has a lower activation energy along the boundary. They span 0.33 eV, or 30% of the largest."}, "log10_rates": {"about": "The common logarithm of (kT/h) exp(−E/kT), per second, with that activation energy as E. The prefactor is assumed, and entropies and correlation are left out, so it may be off by a few powers of ten.", "at_100_C": {"easiest direction": {"r²SCAN": 4.5, "PBEsol": 2.5, "RPBE": 8.2, "spread": 5.7}, "perfect crystal": {"r²SCAN": 5.1, "PBEsol": 0.7, "RPBE": 6.9, "spread": 6.2}}, "at_400_C": {"easiest direction": {"r²SCAN": 8.5, "PBEsol": 7.4, "RPBE": 10.5, "spread": 3.1}, "perfect crystal": {"r²SCAN": 8.8, "PBEsol": 6.4, "RPBE": 9.9, "spread": 3.5}}}}, "structures": {"of": "S in place of Au, with one Au vacancy, at the boundary, relaxed in r²SCAN", "cell_A": [[4.1245, 6.5214, 0.0], [-4.1245, 6.5214, 0.0], [0.0, 0.0, 24.7819]], "boundary_at_z_A": 12.39, "symbols": "Au Au Au Au Au Au Au Au Au Au Au Au Au Au Au Au Au Au Au Au Au Au Au Au Au Au Au Au Au Au Au Au Au Au Au Au Au Au Au Au Au Au Au Au Au Au Au Au Au Au Au Au Au Au Au Au Au Au Au Au Au Au Au Au Au Au Au Au Au Au Au Au S", "lowest_form_A": [[1.03, 4.71, 0.21], [-3.1, 6.75, 0.44], [-1.19, 8.83, 0.66], [-0.87, 2.31, 0.67], [1.03, 7.2, 1.32], [3.19, 5.26, 1.93], [-1.13, 5.27, 1.93], [3.11, 7.11, 22.86], [-1.05, 7.11, 22.86], [1.03, 2.49, 23.34], [1.03, 8.75, 23.65], [-0.49, 11.14, 24.03], [-1.59, 4.63, 24.04], [1.02, 9.78, 2.47], [1.02, 3.18, 2.61], [-1.07, 7.78, 3.28], [3.09, 7.78, 3.28], [-3.11, 5.83, 3.87], [1.01, 5.82, 3.9], [-1.08, 3.86, 4.52], [-1.05, 10.38, 4.53], [0.99, 8.43, 5.22], [1.0, 1.89, 5.23], [-1.07, 6.44, 5.87], [3.05, 6.45, 5.88], [0.98, 4.5, 6.52], [0.98, 11.01, 6.52], [-1.08, 2.56, 7.15], [-1.08, 9.05, 7.2], [-3.12, 7.07, 7.84], [0.94, 7.08, 7.88], [3.04, 5.1, 8.48], [-1.08, 5.13, 8.52], [0.96, 3.19, 9.18], [0.99, 9.65, 9.2], [3.0, 7.7, 9.68], [-1.19, 7.71, 9.82], [-3.16, 5.66, 10.54], [1.15, 5.73, 10.6], [-1.04, 10.26, 11.1], [-1.07, 3.8, 11.12], [0.67, 1.6, 11.68], [3.25, 6.08, 13.28], [1.1, 4.04, 13.0], [1.01, 10.53, 12.94], [-1.15, 5.94, 13.49], [-3.05, 7.96, 14.35], [1.28, 7.95, 14.14], [-0.97, 3.42, 14.85], [-0.98, 9.9, 14.84], [1.11, 5.38, 15.49], [-3.06, 5.34, 15.53], [3.13, 7.28, 16.19], [-0.94, 7.29, 16.16], [1.08, 9.24, 16.78], [1.09, 2.74, 16.88], [-0.97, 4.68, 17.5], [-0.98, 11.19, 17.5], [1.07, 6.62, 18.15], [-3.05, 6.61, 18.15], [-0.98, 8.56, 18.83], [-1.01, 2.05, 18.82], [1.08, 10.47, 19.41], [1.07, 3.99, 19.5], [3.05, 5.96, 20.12], [-0.95, 5.94, 20.12], [-3.07, 7.93, 20.72], [1.05, 7.89, 20.88], [-0.99, 9.81, 21.53], [-1.04, 3.3, 21.53], [-3.09, 5.33, 21.85], [1.03, 5.24, 22.2], [0.1, 7.39, 12.02]], "top_of_the_easiest_route_A": [[1.03, 4.71, 0.21], [-3.1, 6.75, 0.44], [-1.19, 8.83, 0.66], [-0.87, 2.31, 0.67], [1.03, 7.2, 1.32], [3.19, 5.26, 1.93], [-1.13, 5.27, 1.93], [3.11, 7.11, 22.86], [-1.05, 7.11, 22.86], [1.03, 2.49, 23.34], [1.03, 8.75, 23.65], [-0.49, 11.14, 24.03], [-1.59, 4.63, 24.04], [1.02, 9.77, 2.44], [1.02, 3.16, 2.59], [-1.08, 7.76, 3.26], [3.09, 7.76, 3.27], [-3.11, 5.8, 3.86], [1.0, 5.79, 3.87], [-1.08, 3.82, 4.49], [-1.04, 10.36, 4.47], [1.0, 8.39, 5.17], [0.99, 1.86, 5.19], [-1.07, 6.41, 5.83], [3.05, 6.4, 5.82], [0.98, 4.44, 6.46], [1.0, 10.96, 6.47], [-1.1, 2.47, 7.13], [-1.08, 9.01, 7.09], [-3.18, 7.03, 7.78], [0.99, 7.02, 7.8], [3.03, 5.05, 8.42], [-1.08, 5.05, 8.41], [0.99, 3.12, 9.04], [0.95, 9.6, 9.1], [3.0, 7.58, 9.77], [-1.12, 7.6, 9.66], [-3.13, 5.64, 10.38], [0.89, 5.67, 10.46], [-1.08, 10.34, 11.11], [-1.08, 3.72, 11.01], [2.07, 1.76, 14.01], [0.74, 8.23, 11.6], [-3.14, 8.31, 11.47], [2.6, 6.43, 12.54], [0.93, 4.19, 12.99], [1.16, 10.52, 12.99], [1.08, 8.07, 14.34], [-0.92, 3.46, 14.9], [-0.83, 10.38, 14.96], [1.08, 5.5, 15.47], [-2.89, 5.56, 15.68], [3.15, 7.37, 16.23], [-0.87, 7.38, 16.31], [1.13, 9.37, 16.87], [1.14, 2.79, 16.74], [-0.9, 4.72, 17.55], [-0.99, 11.3, 17.59], [1.1, 6.7, 18.22], [-3.02, 6.74, 18.2], [-0.96, 8.68, 18.88], [-0.98, 2.12, 18.86], [1.1, 10.54, 19.45], [1.08, 4.04, 19.52], [3.06, 6.0, 20.16], [-0.94, 5.98, 20.14], [-3.06, 7.96, 20.75], [1.05, 7.93, 20.9], [-0.99, 9.84, 21.56], [-1.03, 3.32, 21.55], [-3.08, 5.36, 21.87], [1.04, 5.26, 22.23], [-3.36, 6.41, 13.36]]}, "notes_on_the_results": {"doubts": ["For S in place of Au, with one Au vacancy, at the boundary: in this narrow cell it can travel through its periodic image, by a closed row of displaced atoms or by leaving a part of itself behind, which is no lone defect's route. Such forms, and the hops whose proposed paths do so, were set aside. ", "For S in place of Au, with one Au vacancy, at the boundary: at its highest point along [001] the two sides have sheared by 0.4 Å, which one defect couldn't do to a wide boundary, so that barrier may depend on the cell's width.", "For S in place of Au, with one Au vacancy, at the boundary: its highest hop along [1-30] moves 4 atoms at once, by 7.4 Å in all, in a cell only 7.7 Å wide, so its barrier may depend on that width.", "For S as an interstitial, or on a site beside an interstitial Au atom, at the boundary: at its highest point along [1-30] the two sides have sheared by 0.6 Å, which one defect couldn't do to a wide boundary, so that barrier may depend on the cell's width."]}, "run_times": ["search for forms and paths on the learned potential PET-MAD, 52 runs (73 to 109 atoms): 2 to 1,699 s each on 8 vCPUs (AMD EPYC, Intel Xeon).", "search for forms and paths on the learned potential PET-MAD, 3 runs (73 to 75 atoms): 783 to 3,771 s each on 16 vCPUs (AMD EPYC, Intel Xeon).", "force constants on the learned potential PET-MAD, from which DFT's optimiser starts, 58 runs (73 to 75 atoms): 23 to 185 s each on 8 vCPUs (AMD EPYC, Intel Xeon).", "r²SCAN relaxations of forms, paths and saddles in the DFT code, 75 runs (73 to 75 atoms): 10 to 218 s each on one H100.", "r²SCAN single point, with a search for lower electronic states, in the DFT code, 30 runs (73 to 75 atoms): 623 to 1,297 s each on 8 vCPUs (AMD EPYC, AMD EPYC 9755).", "PBEsol stresses of the perfect crystal, for its lattice, in the DFT code (1 atoms): 5 s on 16 vCPUs (AMD EPYC).", "PBEsol single point, with a search for lower electronic states, in the DFT code, 14 runs (73 to 75 atoms): 282 to 583 s each on 8 vCPUs (AMD EPYC, AMD EPYC 9755).", "RPBE stresses of the perfect crystal, for its lattice, in the DFT code (1 atoms): 8 s on 16 vCPUs (AMD EPYC).", "RPBE single point, with a search for lower electronic states, in the DFT code, 14 runs (73 to 75 atoms): 333 to 619 s each on 8 vCPUs (AMD EPYC, AMD EPYC 9755).", "r²SCAN relaxations of forms, paths and saddles in the DFT code, 13 runs (107 to 109 atoms): 257 to 4,619 s each on 8 vCPUs (AMD EPYC 9755).", "r²SCAN single point, with a search for lower electronic states, in the DFT code, 7 runs (107 to 109 atoms): 34 to 35 s each on one H100.", "PBEsol single point, with a search for lower electronic states, in the DFT code, 5 runs (107 to 109 atoms): 18 to 27 s each on one H100.", "RPBE single point, with a search for lower electronic states, in the DFT code, 5 runs (107 to 109 atoms): 13 to 18 s each on one H100.", "r²SCAN single point, with a search for lower electronic states, in the DFT code (108 atoms): 30 s on one H200.", "PBEsol single point, with a search for lower electronic states, in the DFT code (108 atoms): 18 s on one H200.", "RPBE single point, with a search for lower electronic states, in the DFT code (108 atoms): 16 s on one H200."]}